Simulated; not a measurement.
{"formula": "K2TiW3O12", "space_group": "R-3m", "property": "band gap", "method": {"name": "HSE06, without phonons or spin–orbit coupling, but for the values that name the coupling", "program": "dft", "known_error": "In our tests on 25 oxides of early transition metals to which it gave 2 to 4 eV, HSE06 missed the measured gap, mostly an edge of absorption, by 0.4 eV on average, and was usually too wide."}, "notes": ["HSE06's band edges were sought on its k-mesh, at points where the ground state's bands lie at or near their edges, and where its own levels pointed to a narrower gap. So a place that symmetry doesn't fix is usually taken from those bands, and is only rough.", "The change that spin–orbit coupling makes to the gap is from HSE06 made self-consistent with it.", "Coordinates of k are in the reciprocal axes of the conventional cell."], "values": {"band_gap_eV": 3.9, "gap_type": "indirect", "valence_top_at": "zone-boundary point k = (0, 0, 1.5)", "conduction_bottom_at": "Γ", "least_direct_gap_eV": 3.96, "least_direct_gap_at": "near k = (0.35, 0.35, 0)", "band_gap_with_spin_orbit_eV": 3.73, "least_direct_gap_with_spin_orbit_eV": 3.82}, "structure": {"cell": {"a": 7.263, "c": 17.575}, "sites": [["K", "6c", 0, 0, 0.3512], ["Ti", "3a", 0, 0, 0], ["W", "9d", 0.5, 0, 0.5], ["O", "18h", 0.1231, 0.8769, 0.1887], ["O", "18h", 0.1255, 0.8745, 0.9356]], "relaxed_in": "r²SCAN", "starting_structure": "a calculated one from the Alexandria database"}, "ground_state": {"method": "r²SCAN", "program": "dft", "energy_above_hull_meV_per_atom": 26, "band_gap_eV": 2.96, "band_gap_with_spin_orbit_eV": 2.8, "magnetic_order": "none"}, "run_times": {"this_property": ["HSE06 single point with band energies, 2 runs (18 atoms): 22 s (16 k-points, bands at 3 k-points) and 62 s (50 k-points, bands at 5 k-points) on 16 vCPUs (Intel Xeon).", "HSE06+SOC single point with band energies (18 atoms, 16 k-points, bands at 3 k-points): 82 s on 16 vCPUs (AMD EPYC).", "Together these used 44 vCPU-minutes."]}}